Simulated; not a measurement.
{"material": "amorphous SiO₂/largely crystalline HfO₂ with an oxide layer of 50% In and 50% Mo", "family": "dipole layers between amorphous silica and largely crystalline hafnia", "design": {"dopant": "Mo", "codopant": "In", "share": 50}, "added_cations_1e14_per_cm2": {"In": 3.63, "Mo": 3.63}, "method": "Learned potentials made this structure. NEP89 quenched the two films, and PET-MAD relaxed them, and then, with every mass set to 25 u, melted the middle of the stack at 5000 K, held it at 3200 K for 4.5 ps, cooled it to 1400 K in 9 ps and then to 100 K, and relaxed it. r²SCAN at 500 eV (PAW, Γ point, dipole correction) then relaxed it for up to 12 steps, towards 0.12 eV/Å. Atoms tagged 0 stayed where the potentials put them, and those tagged 2 moved as one body. The undoped stacks' and crystalline oxides' values were calculated beforehand in the DFT code, with the same PAW files. A threshold shift is the vacuum step of a blank, which is the same stack with a layer of HfO₂, less this stack's.", "check_against_measurements": "This method missed its check: for six elements, differences between mean shifts were 0.32 V off, where 0.25 was allowed and predicting no change gives 0.44. That supports a large change's direction, and not its size. The other quantities are unchecked. No measured shift was compared for In. No measured shift was compared for Mo.", "limits": "There is no silicon channel, gate metal or fixed charge, and the layer was put at the interface by hand. The potentials have no explicit long-range electrostatics. PET-MAD's energies favour large dipoles more than r²SCAN's do, so it probably exaggerates differences between layers. The slab's free faces can set its gap. The melt's height is fixed by an assumed volume for each oxide, which the added thickness mostly repeats.", "note": "This is one small glass. Its step scatters from glass to glass by 0.6 to 1.2 V, depending on the layer, so only the mean of many is a prediction. A state's shares are as the DFT code divides it among the atoms, and another division would give other shares.", "zero_of_the_shifts": "The blank only adds HfO₂ to HfO₂, which should shift nothing, yet its vacuum step lies 0.26 ± 0.05 V from that of the stack with no layer, for an unknown cause. So the zero of these shifts is unsure by about that much, and those from the blank were mostly more negative than the measured ones. This layer's mean shift is negative from the blank and positive from the stack with no layer, so the calculation doesn't show which way it moves a threshold.", "threshold_shift_of_all_cells_V": {"mean": -0.236, "standard_error": 0.079, "cells": 126, "mean_from_the_stack_with_no_layer": 0.022}, "r2SCAN": {"vacuum_step_hafnia_less_silica_eV": -0.527, "slab_gap_eV": 2.151, "highest_filled_state_shares": {"O": 0.95, "Si": 0.0, "Hf": 0.04, "In": 0.0, "Mo": 0.0}, "lowest_empty_state_shares": {"O": 0.4, "Si": 0.01, "Hf": 0.01, "In": 0.06, "Mo": 0.52}, "threshold_shift_V": -0.439, "largest_force_left_eV_per_angstrom": 0.104, "dopants": {"In": {"effective_coordination_number": 5.08, "oxygen_bond_angstrom": 2.113, "share_of_its_oxygens_on_Si": 0.17, "share_of_its_oxygens_on_Hf": 0.44}, "Mo": {"effective_coordination_number": 3.91, "oxygen_bond_angstrom": 1.775, "share_of_its_oxygens_on_Si": 0.12, "share_of_its_oxygens_on_Hf": 0.25}}, "Si_O_Si_bridges": 45, "oxygens_on_one_Si": 6, "O_O_bonds": 0}, "HSE06_on_that_structure": {"vacuum_step_hafnia_less_silica_eV": -0.572, "slab_gap_eV": 3.207}, "structure_from_the_learned_potentials": {"cell_angstrom": [10.5, 10.5, 30.0], "elements": "O Si Si Si O O O Si O O O O O O O Si O O Si Si O O Si O O Si O O Si O Si O Si O Si O O O Si O O O O O Si Si O O O Si O O O O Si O O Si O O O O O Si O Si O Si Si Si O O O O Hf O O O Hf Hf O Hf O Hf Hf O O Hf O O O O Hf O O O O Hf Hf O O O Hf O O Hf O O O O Hf O Hf Hf O O Hf Hf Hf O O O O O O O O O Hf O O Hf Hf Hf Hf O O O O Hf O O O O In O O O O O O Mo O O Mo O O In O O O O In Mo Mo O O O In O", "tags": "00010101100101010011101101110001011110000001000010010101011110101100010112121211111222221212111212222222112122211212121121221211112122121122211111111111111111111111111111", "positions_angstrom": [[7.743, 0.365, 5.651], [9.655, 6.299, 8.269], [7.18, 1.645, 6.526], [8.506, 5.674, 10.931], [1.966, 5.513, 5.853], [2.878, 3.997, 9.859], [10.245, 7.582, 7.484], [1.721, 8.991, 10.287], [0.5, 10.018, 10.586], [6.762, 8.245, 5.456], [7.498, 1.3, 8.104], [9.568, 1.769, 10.443], [8.402, 5.485, 7.619], [5.233, 0.006, 11.836], [0.429, 5.288, 8.191], [8.568, 2.634, 11.399], [3.124, 0.401, 6.877], [3.268, 7.054, 7.615], [0.729, 6.547, 11.839], [3.106, 4.452, 11.413], [7.01, 6.132, 11.334], [9.973, 4.476, 5.899], [5.427, 6.426, 11.19], [5.214, 7.845, 11.913], [5.882, 6.712, 7.444], [9.952, 2.663, 14.306], [9.015, 8.54, 14.713], [7.233, 10.047, 10.195], [1.796, 0.036, 7.747], [5.55, 1.588, 6.326], [4.544, 6.226, 8.202], [1.106, 7.51, 10.577], [3.195, 3.532, 8.294], [9.044, 6.604, 9.714], [2.042, 2.14, 12.809], [7.133, 1.872, 11.417], [8.429, 4.082, 10.685], [1.057, 1.199, 8.642], [6.973, 10.341, 8.653], [4.412, 6.795, 5.317], [4.245, 4.676, 7.819], [9.366, 8.758, 5.465], [4.045, 2.17, 8.402], [4.494, 5.237, 11.761], [7.913, 9.271, 6.045], [8.308, 4.665, 6.222], [7.144, 5.593, 5.418], [2.264, 9.379, 8.792], [3.2, 3.208, 12.448], [2.872, 6.86, 6.037], [5.365, 10.351, 8.295], [4.833, 6.611, 9.712], [7.734, 9.245, 7.694], [2.978, 9.195, 11.287], [6.051, 6.814, 5.832], [1.465, 1.78, 11.334], [7.751, 3.126, 6.196], [6.841, 0.275, 11.611], [9.079, 2.832, 12.935], [3.694, 9.77, 16.311], [1.826, 5.375, 11.841], [1.903, 3.441, 7.282], [9.718, 5.946, 11.991], [0.908, 4.65, 6.758], [9.698, 3.584, 15.604], [4.348, 9.188, 12.109], [0.64, 10.018, 6.776], [0.274, 8.526, 6.285], [4.538, 0.976, 7.444], [0.516, 1.103, 10.214], [1.712, 7.989, 5.647], [7.7, 10.16, 12.789], [8.592, 5.846, 18.718], [2.174, 5.798, 22.862], [2.121, 4.091, 19.49], [10.147, 2.303, 22.655], [1.639, 4.309, 17.149], [2.175, 9.299, 22.865], [4.799, 2.301, 20.514], [7.316, 4.147, 19.241], [6.052, 4.033, 20.959], [9.856, 5.807, 20.57], [8.534, 9.09, 18.927], [3.641, 9.297, 24.262], [6.305, 0.554, 23.16], [7.42, 2.305, 22.863], [4.892, 5.803, 22.678], [6.305, 7.552, 23.161], [7.706, 0.841, 17.067], [4.936, 0.551, 24.635], [6.342, 9.32, 15.442], [7.751, 4.054, 24.679], [9.888, 9.333, 20.468], [8.736, 7.497, 20.838], [3.525, 0.644, 20.634], [7.418, 9.304, 22.865], [1.91, 1.082, 17.092], [3.64, 2.297, 24.262], [8.897, 2.302, 24.243], [10.19, 7.553, 24.61], [7.749, 0.555, 24.678], [10.146, 5.802, 22.655], [3.64, 5.797, 24.26], [4.892, 9.303, 22.679], [6.055, 7.544, 21.041], [2.014, 0.506, 19.26], [2.492, 7.547, 24.679], [0.795, 0.497, 20.989], [2.493, 4.048, 24.678], [4.936, 7.549, 24.636], [1.061, 0.548, 23.143], [1.976, 5.938, 14.873], [2.117, 7.618, 19.327], [1.061, 4.047, 23.14], [9.18, 3.253, 18.541], [2.492, 0.547, 24.683], [10.015, 4.626, 17.347], [8.897, 5.801, 24.243], [4.662, 5.792, 20.576], [0.78, 4.131, 21.054], [10.191, 4.049, 24.611], [0.782, 7.508, 20.925], [10.188, 0.552, 24.611], [4.936, 4.051, 24.636], [8.866, 0.726, 20.375], [4.893, 2.304, 22.679], [5.958, 9.103, 18.988], [6.009, 0.521, 20.994], [4.647, 9.324, 20.533], [9.922, 1.03, 14.758], [2.175, 2.296, 22.864], [7.302, 7.529, 19.407], [1.06, 7.548, 23.14], [8.896, 9.302, 24.243], [9.942, 2.412, 20.5], [7.42, 5.803, 22.864], [0.726, 7.486, 13.198], [8.69, 4.101, 20.811], [7.751, 7.552, 24.677], [6.305, 4.053, 23.161], [10.146, 9.302, 22.655], [3.543, 7.554, 20.806], [3.547, 4.029, 20.917], [6.327, 2.292, 18.996], [3.188, 2.66, 16.824], [1.011, 8.832, 15.642], [7.223, 2.063, 14.8], [0.992, 2.341, 19.239], [3.237, 9.285, 19.013], [3.492, 2.555, 18.876], [7.069, 3.91, 17.04], [2.832, 5.827, 16.336], [3.251, 5.773, 19.048], [0.61, 5.601, 18.984], [4.666, 8.769, 15.37], [2.071, 7.136, 17.294], [10.012, 6.353, 16.022], [8.035, 10.488, 14.74], [5.034, 1.771, 16.403], [6.077, 5.819, 19.093], [0.986, 2.907, 13.805], [4.387, 7.063, 15.887], [1.395, 0.342, 15.293], [6.725, 2.26, 16.474], [10.48, 7.634, 14.892], [4.038, 4.458, 16.269], [3.966, 9.048, 13.709], [2.514, 0.874, 13.687], [7.243, 0.312, 19.133], [0.781, 9.326, 19.023]]}, "structure_after_r2SCAN": {"cell_angstrom": [10.5, 10.5, 30.0], "elements": "O Si Si Si O O O Si O O O O O O O Si O O Si Si O O Si O O Si O O Si O Si O Si O Si O O O Si O O O O O Si Si O O O Si O O O O Si O O Si O O O O O Si O Si O Si Si Si O O O O Hf O O O Hf Hf O Hf O Hf Hf O O Hf O O O O Hf O O O O Hf Hf O O O Hf O O Hf O O O O Hf O Hf Hf O O Hf Hf Hf O O O O O O O O O Hf O O Hf Hf Hf Hf O O O O Hf O O O O In O O O O O O Mo O O Mo O O In O O O O In Mo Mo O O O In O", "tags": "00010101100101010011101101110001011110000001000010010101011110101100010112121211111222221212111212222222112122211212121121221211112122121122211111111111111111111111111111", "positions_angstrom": [[7.743, 0.365, 5.651], [9.655, 6.299, 8.269], [7.18, 1.645, 6.526], [8.528, 5.664, 10.902], [1.966, 5.513, 5.853], [2.894, 4.015, 9.841], [10.245, 7.582, 7.484], [1.751, 8.984, 10.288], [0.552, 10.026, 10.626], [6.762, 8.245, 5.456], [7.498, 1.3, 8.104], [9.543, 1.72, 10.371], [8.402, 5.485, 7.619], [5.259, 0.016, 11.847], [0.429, 5.288, 8.191], [8.59, 2.64, 11.317], [3.124, 0.401, 6.877], [3.268, 7.054, 7.615], [0.766, 6.527, 11.767], [3.155, 4.463, 11.387], [7.036, 6.109, 11.324], [9.973, 4.476, 5.899], [5.46, 6.439, 11.18], [5.278, 7.864, 11.892], [5.882, 6.712, 7.444], [10.039, 2.706, 14.186], [9.172, 8.63, 14.661], [7.236, 10.061, 10.194], [1.796, 0.036, 7.747], [5.55, 1.588, 6.326], [4.544, 6.226, 8.202], [1.136, 7.49, 10.502], [3.195, 3.532, 8.294], [9.042, 6.625, 9.702], [2.112, 2.142, 12.71], [7.147, 1.9, 11.402], [8.456, 4.083, 10.585], [1.057, 1.199, 8.642], [6.973, 10.341, 8.653], [4.412, 6.795, 5.317], [4.245, 4.676, 7.819], [9.366, 8.758, 5.465], [4.045, 2.17, 8.402], [4.525, 5.261, 11.76], [7.913, 9.271, 6.045], [8.308, 4.665, 6.222], [7.144, 5.593, 5.418], [2.264, 9.379, 8.792], [3.288, 3.188, 12.37], [2.872, 6.86, 6.037], [5.365, 10.351, 8.295], [4.842, 6.615, 9.707], [7.734, 9.245, 7.694], [3.022, 9.154, 11.272], [6.051, 6.814, 5.832], [1.447, 1.864, 11.262], [7.751, 3.126, 6.196], [6.864, 0.3, 11.612], [9.208, 2.883, 12.797], [3.915, 9.854, 16.312], [1.86, 5.36, 11.807], [1.903, 3.441, 7.282], [9.764, 5.913, 11.936], [0.908, 4.65, 6.758], [9.766, 3.668, 15.435], [4.384, 9.189, 12.11], [0.64, 10.018, 6.776], [0.274, 8.526, 6.285], [4.538, 0.976, 7.444], [0.513, 1.098, 10.198], [1.712, 7.989, 5.647], [7.751, 10.205, 12.777], [8.728, 5.86, 18.478], [2.295, 5.825, 22.63], [2.257, 4.111, 19.283], [10.268, 2.33, 22.423], [1.764, 4.323, 16.953], [2.296, 9.326, 22.632], [4.921, 2.319, 20.279], [7.436, 4.179, 19.02], [6.178, 4.042, 20.712], [9.975, 5.836, 20.367], [8.658, 9.117, 18.686], [3.762, 9.324, 24.03], [6.426, 0.581, 22.928], [7.541, 2.333, 22.631], [5.013, 5.831, 22.446], [6.426, 7.579, 22.928], [7.784, 0.854, 16.806], [5.056, 0.578, 24.403], [6.47, 9.272, 15.312], [7.872, 4.081, 24.447], [10.007, 9.364, 20.238], [8.851, 7.526, 20.602], [3.648, 0.676, 20.405], [7.538, 9.331, 22.633], [2.018, 1.104, 16.903], [3.761, 2.324, 24.03], [9.018, 2.33, 24.011], [10.311, 7.58, 24.378], [7.87, 0.582, 24.446], [10.267, 5.829, 22.423], [3.76, 5.825, 24.028], [5.013, 9.33, 22.447], [6.177, 7.583, 20.803], [2.132, 0.519, 19.046], [2.613, 7.574, 24.446], [0.913, 0.513, 20.754], [2.614, 4.075, 24.446], [5.057, 7.576, 24.403], [1.182, 0.575, 22.911], [2.211, 6.0, 14.676], [2.226, 7.634, 19.134], [1.182, 4.074, 22.908], [9.295, 3.264, 18.323], [2.613, 0.574, 24.451], [10.144, 4.67, 17.186], [9.018, 5.828, 24.01], [4.79, 5.821, 20.35], [0.9, 4.157, 20.828], [10.312, 4.076, 24.379], [0.893, 7.539, 20.706], [10.309, 0.579, 24.378], [5.057, 4.078, 24.404], [8.989, 0.757, 20.128], [5.014, 2.331, 22.447], [6.073, 9.118, 18.75], [6.139, 0.556, 20.74], [4.771, 9.341, 20.308], [9.994, 1.088, 14.64], [2.296, 2.323, 22.632], [7.427, 7.558, 19.176], [1.181, 7.576, 22.908], [9.017, 9.329, 24.011], [10.064, 2.442, 20.272], [7.54, 5.83, 22.631], [0.782, 7.512, 13.083], [8.807, 4.132, 20.586], [7.872, 7.579, 24.445], [6.426, 4.08, 22.929], [10.267, 9.329, 22.423], [3.664, 7.562, 20.592], [3.675, 4.051, 20.701], [6.46, 2.316, 18.704], [3.273, 2.696, 16.61], [1.219, 8.866, 15.498], [7.362, 2.197, 14.65], [1.125, 2.371, 19.026], [3.344, 9.294, 18.822], [3.632, 2.586, 18.647], [7.122, 4.016, 16.841], [2.999, 5.864, 16.176], [3.389, 5.794, 18.819], [0.743, 5.625, 18.792], [4.785, 8.798, 15.336], [2.133, 7.131, 17.11], [10.157, 6.385, 15.863], [8.121, 10.547, 14.726], [5.118, 1.874, 16.112], [6.209, 5.852, 18.874], [1.108, 2.902, 13.762], [4.556, 7.096, 15.898], [1.447, 0.382, 15.127], [6.8, 2.364, 16.295], [10.619, 7.699, 14.792], [4.174, 4.49, 16.105], [3.998, 9.028, 13.7], [2.578, 0.826, 13.506], [7.368, 0.334, 18.878], [0.892, 9.345, 18.791]]}, "run_times": ["melt and quench of 2 cells with the learned potential PET-MAD, 64 runs (170 atoms): 1,964 to 9,350 s each on 4 vCPUs (AMD EPYC, Intel Xeon).", "r²SCAN relaxation, 128 runs (170 atoms): 116 to 1,309 s each on 16 vCPUs (AMD EPYC, Intel Xeon).", "HSE06 single point, 4 runs (170 atoms): 805 to 995 s each on 16 vCPUs (Intel Xeon)."]}